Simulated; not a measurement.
{"film": "amorphous In–Ga–Zn oxide (In:Ga:Zn = 1:3:2)", "defect": "an oxygen vacancy", "method": "Plane-wave PAW DFT in VASP 6.6.1, with the potentials In_d, Ga_d_GW, Zn, O and H, at 450 eV, in a periodic amorphous cell of about 72 metal atoms, made self-consistent at the one k-point (¼, ¼, ¼). Each run begins with a rough one in PBEsol, which in a charged cell gives a BRMIX warning, as it starts from neutral atoms. Every run is a single point at a structure that r²SCAN relaxed in our DFT code, in a cell that a learned potential had quenched. A defect's structure is a minimum from a search about one site. It needn't be the lowest there, nor its charge the stable one. The cell has one defect for about 100 O, and a uniform background cancels any charge. Its O are matched to the perfect film's by the least movement, which also names any vacant site, and a distance from the defect is from the nearest of that site and its H. r²SCAN and LAK are meta-GGAs, and HSE06 is a screened hybrid. A shift is a core electron's binding energy, as XPS sees it, less its element's mean in the perfect cell. An initial-state shift has no hole, and is that of the depth of r²SCAN's 1s level, for the metals too. A shift with the hole comes from the cost in total energy of taking an electron from one atom's O 1s, In 3d, Ga 2p or Zn 2p shell and out of the cell, while the valence electrons relax, without spin, and the atoms and the other core electrons are held. That cost less the 1s level's depth is set against its mean over eight O, or two atoms of that metal, drawn at random from the perfect cell, and the difference is added to the initial-state shift. A defect's cell is aligned with the perfect one on the levels of the half of the atoms that lie furthest from the defect. The atoms described are any hydroxyl's O, the nearest metal to any H on metal and, where electrons are trapped, the nearby metal or pair of metals whose spheres gain most s electrons in r²SCAN. Beside an H, those must also match the metals that hold the electrons in our DFT code. If that leaves no O or no metal, the most changed one is added, which is that within 4 Å whose 1s level the defect moves most, up or down. In, Ga and Zn count as bonded to O within 2.65, 2.35 and 2.5 Å, and to H within 2.45, 2.2 and 2.25, and H to O within 1.3.", "film's_making": "The film is modelled by 8 cubic, periodic and stoichiometric cells of 168 atoms, with no surface and no hydrogen of their own. A learned potential cooled each from a melt, at 10 K/ps from 1,900 to 700 K, at no pressure. r²SCAN relaxed the cells to zero pressure, though a cube keeps a shear stress of about 1 GPa, and aged them: it put a vacancy (neutral, and +2) or a proton at each O, or a hydride beside each metal atom, relaxed, undid that and relaxed again, and kept any form that was over 0.04 eV lower with no O–O or metal–metal bond. A wider search can still find lower ones. A sputtered or ALD film isn't made so, and its structure may differ.", "known_errors": "An initial-state shift can have the wrong sign beside a defect: in our first 450 or so defects, r²SCAN's hole added 0.4 to 1.0 eV at a hydroxyl, and took 0.3 to 1.0 eV from a metal with trapped electrons, 0.2 ± 0.1 from a hydride's metal and 0.1 ± 0.2 from an O beside a vacancy. Beside a charged defect that was alone, with no free carriers, the shifts would be roughly 0.2 eV higher for each positive charge and lower for each negative one, which can be 100% of them, and that isn't added. The few drawn atoms leave the zero of the shifts with a hole unsure by about 0.04 eV, or 8% of a shift of 0.5 eV. In five defects' cells, a cutoff of 600 eV or four k-points moved r²SCAN's shifts by at most 0.01 eV, or 2% of their mean size. Between gases, such shifts were within about 5% of those of PySCF with all electrons, though each metal had only two or three gases. No larger cell was tried, and no second code has repeated a film.", "lab_check": "Against hydroxyls' measured O 1s shifts in eight crystalline hydroxides and oxyhydroxides, r²SCAN's were 14% (0.16 eV) off on average, mostly too small, which passes our bar of 25%. LAK's and HSE06's were 12% off. In amorphous InGaZnO₄, ZnGa₂O₄ and ZnAl₂O₄, seven separations of O 1s from a metal's line, less the same in that metal's own oxide, were 92% (0.23 eV) off in r²SCAN, which misses that bar, though the sources themselves scatter by 0.1 to 0.3 eV. The shifts of metal–metal bonds in GaSe and InSe had the right sign and were 33% too small, but are too few for a test. No shift at a vacancy or a hydride was checked.", "series": "XPS shifts: oxygen vacancies in amorphous In–Ga–Zn oxide (In:Ga:Zn = 1:3:2)", "cell": {"name": "cell 6, site 100", "atoms_with_no_defect": "In12 Ga36 Zn24 O96", "side_Å": 12.77, "film's_density_g/cm³": 5.48}, "charge": "0", "metals_about_the_vacant_site_in_the_perfect_film": "InZn2", "atoms_within_4_Å_of_the_defect_or_described_below,_by_their_numbers_in_this_cell,_xyz_in_Å": "the vacant site: 0.00 0.00 0.00; Zn 52: -1.41 0.56 0.90; In 11: 0.16 1.29 -1.24; Zn 65: 1.70 -0.64 0.28; O 96: 1.33 1.49 2.11; O 145: -2.12 -0.99 1.82; O 78: 1.61 -1.34 2.11; O 86: -1.08 0.34 -2.77; O 134: 1.95 -2.06 -1.12; O 112: -2.89 0.81 -0.54; O 102: -1.85 -2.44 -1.13; O 80: 2.03 0.51 -2.52; O 101: 1.82 2.73 -0.69; In 3: -2.62 -0.76 -1.98; O 98: -1.17 3.09 -0.81; O 117: 3.37 0.41 0.06; In 7: -1.65 -2.85 0.86; O 74: -1.60 2.37 1.91; Ga 46: 1.56 0.05 3.28; Ga 36: 2.21 2.76 1.11; Ga 37: 2.25 -1.34 -2.79; Ga 20: 3.36 1.54 -1.49", "atoms": [{"line": "O 1s of atom 78", "is": "the most changed O within 4 Å", "neighbours_(and_how_many_O_each_metal_has)": "Ga at 1.82 Å (4 O), Ga at 1.88 Å (4 O), Zn at 1.96 Å (3 O)", "from_the_defect_Å": 2.97, "in_the_perfect_film": "Ga at 1.81 Å (4 O), Ga at 1.86 Å (4 O), Zn at 1.97 Å (4 O)", "moved_from_there_Å": 0.16, "initial-state_shift_in_r²SCAN_eV": 0.17, "of_which_the_change_from_the_perfect_film_eV": 0.23, "shift_with_the_hole_eV": {"r²SCAN": 0.22, "LAK": 0.21, "HSE06": 0.22}}, {"line": "In 3d of atom 11", "is": "a metal with a share of the trapped electrons", "neighbours": "O at 2.19, 2.26, 2.28, 2.33 and 2.39 Å; nearest metal Zn at 2.76 Å", "from_the_defect_Å": 1.8, "in_the_perfect_film": "O at 2.05, 2.14, 2.18, 2.20, 2.21 and 2.32 Å; nearest metal Zn at 3.17 Å", "moved_from_there_Å": 0.25, "s_electrons_gained_in_r²SCAN": 0.12, "initial-state_shift_in_r²SCAN_eV": 0.23, "of_which_the_change_from_the_perfect_film_eV": 0.49, "shift_with_the_hole_eV": {"r²SCAN": -0.35, "LAK": -0.34, "HSE06": -0.45}}], "other_atoms_within_4_Å": {"columns": "the atom (and its neighbours), its distance from the defect in Å, its initial-state shift in r²SCAN, and the change in that from the perfect film, in eV", "rows": ["Zn 52 (3 O, was 4 O) 1.77 0.73 0.87", "Zn 65 (3 O, was 4 O) 1.84 0.55 0.94", "O 96 (InGa2) 2.90 -0.18 0.07", "O 145 (InGaZn) 2.96 -0.21 0.11", "O 86 (In2Zn2) 2.99 -0.29 -0.10", "O 134 (Ga2Zn) 3.05 0.24 0.17", "O 112 (InGa2Zn) 3.05 0.19 0.04", "O 102 (In2Zn) 3.26 -0.17 0.06", "O 80 (In2Ga2) 3.28 0.45 -0.12", "O 101 (InGa2Zn, was InGa2) 3.35 -0.03 -0.10", "In 3 (5 O) 3.37 0.09 0.05", "O 98 (In2GaZn) 3.40 0.03 -0.13", "O 117 (Ga2Zn) 3.40 0.02 0.04", "In 7 (5 O) 3.41 -0.12 -0.03", "O 74 (InGaZn2) 3.44 0.58 -0.05", "Ga 46 (4 O) 3.63 -0.06 0.08", "Ga 36 (4 O) 3.70 0.13 -0.01", "Ga 37 (4 O) 3.83 0.12 0.01", "Ga 20 (6 O, was 5 O) 3.99 -0.04 -0.03"]}, "initial-state_shifts_in_r²SCAN_of_the_cell's_95_O": {"mean_change_from_the_perfect_film_of_the_12_within_4_Å_eV": 0.02, "greatest_eV": {"here": 0.84, "at_the_same_sites_in_the_perfect_film": 0.85}, "number_over_+0.8_eV": {"here": 1, "at_the_same_sites_in_the_perfect_film": 1}}, "mean_seconds_for_one_hole_on_16_vCPUs,_with_the_last_two_starting_from_r²SCAN's_orbitals": {"the start in PBEsol": 253, "r²SCAN": 418, "LAK": 401, "HSE06": 2303}, "run_times": ["r²SCAN ground state, with core levels and field gradients, in VASP, 2 runs (167 to 168 atoms): 457 to 1,169 s each on 16 vCPUs (AMD EPYC).", "single points with a core hole in r²SCAN, then LAK, then HSE06, in VASP, 2 runs (167 atoms): 2,730 to 4,023 s each on 16 vCPUs (AMD EPYC, Intel Xeon).", "LAK ground state, with core levels and field gradients, in VASP (167 atoms): 1,014 s on 16 vCPUs (AMD EPYC).", "HSE06 ground state, with core levels and field gradients, in VASP (167 atoms): 1,896 s on 16 vCPUs (Intel Xeon)."]}